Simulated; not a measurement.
{"formula": "Ni5Pd4", "space_group": "I4/mmm", "property": "phonon-limited electrical resistivity", "method": {"name": "Harmonic phonons and their coupling to each spin's electrons by linear response in PBEsol, without spin–orbit coupling, and then the Boltzmann equation with the spins held in the ground state's order, whose result our own script scales to the converged plasma energies", "program": "dft", "known_error": "It leaves out magnons and disorder of the spins, and in our tests it gave 0.24 to 0.79 times the measured resistivities of seven magnets that are ordered at 300 K, and Fe's current a polarisation of 21%, against 77% measured in a film (arXiv:2412.20531)."}, "notes": ["Ni and Pd are ordered here on sites with like surroundings, over which a real sample may mix them at random. The resistivity is the ordered model's. Scattering by disorder is left out, and can far outweigh the phonons', so the disordered alloy's may be many times higher.", "The mesh of phonons stands for a supercell 11 Å wide.", "The current is shared between the spins by Ziman's formula, as if only phonons scattered, and no collision flipped a spin.", "Magnons and disorder of the spins are left out. They add to the resistivity and mix the two spins' currents, the more so the nearer the ordering temperature is, which isn't calculated here.", "A magnet's phonons are interpolated plainly, with no correction from the mesh for the Fermi surface, which can put λ a fifth or more off.", "These numbers are for spins that are held in order, which can itself make directions differ. If the real crystal orders only below 300 K, or not at all, then at 300 K its current isn't polarised, and any disordered moments may scatter more than the phonons do.", "It's in PBEsol since we don't run r²SCAN's linear response on magnets.", "The remaining notes are on the crystal's structure and ground state.", "r²SCAN can give a metal moments that are too large, or that the real one lacks, and can choose the wrong order."], "caution": "Some of these results are doubtful; see the notes after them.", "values": {"resistivity_300K_microohm_cm": 2.5, "current_weighted_mean_free_path_300K_nm": 65, "currents_spin_polarisation_towards_the_majority_percent": 83, "carriers_by_spin": {"majority": {"plasma_energy_eV": 4.7, "states_at_fermi_level_per_eV_per_atom": 0.14, "electron_phonon_coupling_lambda": 0.061, "transport_electron_phonon_coupling": 0.057}, "minority": {"plasma_energy_eV": 4.1, "states_at_fermi_level_per_eV_per_atom": 1.51, "electron_phonon_coupling_lambda": 0.42, "transport_electron_phonon_coupling": 0.45}}}, "structure": {"cell": {"a": 7.818, "c": 3.725}, "sites": [["Ni", "2a", 0, 0, 0], ["Ni", "8h", 0.3399, 0.3399, 0], ["Pd", "8i", 0.3204, 0, 0]], "relaxed_in": "r²SCAN", "starting_structure": "a calculated one from the Alexandria database"}, "ground_state": {"method": "r²SCAN", "program": "dft", "energy_above_hull_meV_per_atom": 31, "magnetic_order": "ferromagnetic"}, "notes_on_the_results": {"notes": ["The values aren't for the structure given, but for the one to which it relaxes again in PBEsol, where its volume is 2.1% smaller. The moments within its atoms' spheres are 13% below the ground state's, and its net moment is 4.95 μB per formula unit, against the ground state's 5.48.", "Any mean free path isn't scaled to the converged plasma energies, and its convergence wasn't checked. With an eighth of the points on the mesh for the Fermi surface, the resistivity differs by 3%. For any spin that carries much of the current, the full mesh's density of states is within 3% of the converged one. The phonons' own mesh wasn't refined. The phonons were calculated directly at none of the wavevectors that would double the primitive cell, so an instability there could be missed."]}, "run_times": {"this_property": ["PBEsol single point, 2 runs (9 atoms, spin-polarised): 7 s (81 k-points) and 28 s (1,029 k-points) on 4 vCPUs (AMD EPYC).", "PBEsol relaxation (9 atoms, 320 k-points, spin-polarised, 7 steps): 27 s on 4 vCPUs (AMD EPYC).", "PBEsol DFPT electron–phonon coupling with its ground state and Boltzmann resistivity (9 atoms, 9×9×9 k-mesh, 3×3×3 q-mesh, 22×22×22 fine k- and q-mesh, spin-polarised): 3.5 h on 60 vCPUs (Intel Xeon).", "Together these used 207 vCPU-hours."]}}